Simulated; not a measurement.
{"material": "amorphous Hf₄₈Sr₂₂La₂₀Ba₁₀ oxide", "nominal_atomic_percent": {"Ba": 3.88, "Hf": 18.6, "La": 7.75, "O": 61.24, "Sr": 8.53}, "how_its_cells_were_made": "The learned potential PET-MAD-S 1.6 cooled 6 melts of about 102 atoms (starting temperature 4400 to 4500 K) at 96 to 99 K/ps, with its pressure corrected to DFT's, to 45% of their starting temperature, and then to 300 K in a few ps. VASP, in r²SCAN+rVV10 without spin, then relaxed each glass's atoms and volume at 0 K. Springs kept the hot anions from pairing. So fast a quench leaves more disorder than a real glass has, and the composition may really crystallise or unmix.", "cell": "Number 4 of 6. One cell's values scatter about the glass's.", "atoms_in_the_cell": {"Ba": 4, "Hf": 19, "La": 8, "O": 63, "Sr": 9}, "structure": {"method": "A learned potential's quench, last relaxed in r²SCAN+rVV10 by our DFT code.", "cubic_cell_side_angstrom": 11.768, "positions_angstrom": {"Ba": [[6.35, 1.09, 0.93], [9.12, 4.69, 4.64], [5.89, 9.45, 5.81], [8.49, 7.07, 8.28]], "Hf": [[9.91, 6.19, 0.15], [7.09, 4.68, 0.04], [10.77, 3.06, 7.3], [4.32, 3.39, 10.52], [6.2, 2.5, 5.2], [9.55, 9.86, 10.72], [7.42, 11.17, 8.61], [0.61, 3.24, 0.79], [4.69, 0.99, 7.72], [6.03, 6.88, 2.89], [3.2, 7.74, 3.53], [5.3, 10.03, 2.4], [0.46, 8.28, 0.82], [9.26, 1.42, 10.57], [0.58, 8.64, 9.53], [3.68, 3.86, 2.75], [0.34, 2.08, 3.91], [5.5, 5.63, 5.74], [2.92, 1.1, 0.65]], "La": [[0.21, 6.63, 6.39], [2.51, 3.16, 6.47], [6.7, 8.28, 11.54], [7.32, 3.22, 8.49], [3.4, 0.44, 3.9], [10.65, 10.56, 7.29], [8.8, 0.26, 4.86], [3.95, 6.69, 8.61]], "O": [[4.97, 3.9, 4.43], [10.15, 1.3, 6.49], [10.44, 1.13, 3.33], [4.4, 1.55, 5.76], [10.99, 1.88, 11.63], [6.92, 8.68, 2.98], [1.5, 7.09, 8.5], [6.04, 6.85, 7.23], [0.87, 10.42, 8.73], [11.73, 9.51, 2.29], [2.14, 4.44, 1.54], [11.76, 8.73, 6.61], [2.15, 2.73, 11.21], [4.87, 7.34, 4.71], [4.84, 2.74, 8.61], [3.81, 11.25, 1.63], [2.32, 3.13, 4.07], [6.05, 10.32, 0.6], [8.11, 10.5, 6.89], [6.08, 4.46, 10.02], [7.31, 1.13, 9.67], [5.91, 11.35, 3.82], [8.66, 5.05, 1.39], [0.05, 3.39, 5.48], [9.53, 11.51, 9.29], [1.96, 8.43, 11.07], [8.26, 5.93, 10.62], [0.75, 3.25, 8.17], [1.77, 7.21, 4.75], [4.12, 5.87, 2.81], [2.76, 1.1, 7.8], [6.84, 4.07, 6.29], [4.78, 7.89, 10.34], [5.4, 10.94, 8.25], [3.51, 9.71, 3.96], [7.62, 2.28, 3.86], [6.27, 6.29, 0.99], [11.44, 9.77, 11.29], [7.65, 9.54, 9.73], [1.85, 11.6, 11.46], [9.92, 4.87, 7.2], [10.07, 10.25, 4.8], [7.04, 5.97, 4.29], [9.68, 2.63, 9.0], [11.44, 7.09, 10.82], [1.26, 0.47, 4.71], [1.92, 7.46, 1.96], [3.26, 5.05, 10.09], [4.58, 8.22, 1.9], [6.74, 1.38, 6.88], [8.05, 2.8, 11.6], [3.77, 5.16, 6.71], [11.4, 3.56, 2.58], [10.54, 6.67, 4.63], [5.15, 3.87, 0.59], [1.34, 1.56, 1.98], [10.29, 8.83, 9.03], [4.41, 1.35, 11.06], [11.22, 4.61, 11.72], [4.17, 1.99, 2.25], [9.12, 11.56, 0.12], [10.91, 6.97, 1.7], [9.05, 8.3, 0.17]], "Sr": [[9.28, 2.75, 1.92], [11.44, 11.6, 1.22], [9.56, 8.43, 3.18], [0.85, 5.08, 9.81], [0.71, 9.79, 4.53], [3.72, 10.12, 10.88], [3.55, 6.47, 0.4], [1.08, 0.96, 9.51], [0.57, 5.72, 3.12]]}}, "density": {"method": "The volume that VASP's r²SCAN+rVV10 gave after the learned potential's quench.", "known_error": "It was 4% from the measured density (root mean square) in 45 oxide glasses and dense films.", "g_per_cm3": 6.98}, "thermal_conductivity": {"method": "Calculated by the harmonic theory of Allen and Feldman, in r²SCAN+rVV10 without spin, by our plane-wave PAW DFT code. That relaxed the cell's atoms again at its volume, to 0.003 eV/Å, and found its force constants by perturbation theory, at 500 eV and Γ. They were interpolated to 4×4×4 wavevectors, with the long-ranged forces of the Born charges. A mode's diffusivity sums its couplings to the others by the heat flux, and we gave that sum's delta function a Gaussian's standard deviation of 0.87 meV, which is four spacings of the lower half of the modes. The modes have Bose–Einstein statistics, and the structure is frozen at every temperature. Anharmonicity, the long free paths of sound waves, any electrons' heat and a film's interfaces are left out.", "known_error": "It usually reads low, and it failed its check on films. For about 55 bulk oxide glasses at room temperature, it gave a median 0.8 of the measured value, and 0.65 to 1.1 for eight in ten. About a quarter of those were measured as diffusivities, which we multiplied by our own heat capacities. For 19 oxide and nitride films the median was 0.8 too, but that range was 0.5 to 1.6, and it predicted the changes between one laboratory's films no better than assuming none. In–Zn and In–Ga–Zn oxides read 0.45 to 0.75, and no oxide of Hf or Zr could be checked. Other temperatures are nearly unchecked, and the cold values can be much lower still, as Si₃N₄'s was at 100 K.", "at_300_k_w_per_m_k": 0.645, "along_x_y_and_z_at_300_k_w_per_m_k": [0.632, 0.687, 0.615], "by_temperature_w_per_m_k": {"100 K": 0.363, "150 K": 0.475, "200 K": 0.554, "250 K": 0.608, "300 K": 0.645, "400 K": 0.689, "500 K": 0.713, "600 K": 0.727}}, "dielectric_response": {"method": "Perturbation theory in r²SCAN+rVV10 by our DFT code, on a shifted 2×2×2 mesh, with the ions' part from the harmonic modes at Γ. One soft mode can dominate that part in a cell.", "known_error": "These weren't themselves checked against measurements. In 356 oxide cells both constants were a median 2% above those of a method in VASP, whose static constant erred by about 25% against measured oxides. That one was 1.6 to 1.8 times too high for five of nine films with much La or Zr, and only 0.4 to 0.6 of the four highest measured constants, those of Nb₂O₅, SrTa₂O₆, LaLuO₃ and a bismuth borate.", "electronic_dielectric_constant": 3.82, "static_dielectric_constant": 17.2, "mean_born_charges_e": {"Ba": 2.77, "Hf": 4.6, "La": 4.02, "O": -2.43, "Sr": 2.5}}, "run_times": ["r²SCAN+rVV10 relaxation, perturbation theory with a field and Allen–Feldman sums in our DFT code (103 atoms): 1,088 s on 16 vCPUs (AMD EPYC)."]}